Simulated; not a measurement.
{"formula": "Ru2Si", "space_group": "I4/mmm", "property": "electric field gradients and quadrupole couplings", "method": {"name": "r²SCAN", "program": "dft", "known_error": "In our tests on 74 crystals, 83 quadrupole couplings of various elements lay typically 10% from the measured ones, and within 25% four times in five, though small ones can be far off."}, "notes": ["The gradients are for atoms at rest. Vzz is the tensor's principal value of largest size. A coupling is the size of eQVzz/h, for the isotope's tabulated quadrupole moment Q (Stone, IAEA, INDC(NDS)-0833, 2021)."], "caution": "Some of these results are doubtful; see the notes after them.", "structure": {"cell": {"a": 2.866, "c": 9.383}, "sites": [["Ru", "4e", 0, 0, 0.3507], ["Si", "2a", 0, 0, 0]], "relaxed_in": "r²SCAN", "starting_structure": "a calculated one from the Alexandria database"}, "values": {"sites": {"Ru": {"Vzz_1e21_V_per_m2": 3.32, "asymmetry": 0.0, "Vzz_axis": "along c", "isotope": "101Ru", "quadrupole_coupling_size_MHz": 36.9, "highest_NQR_line_MHz": 11.1}, "Si": {"Vzz_1e21_V_per_m2": -1.46, "asymmetry": 0.0}}}, "ground_state": {"method": "r²SCAN", "program": "dft", "energy_above_hull_meV_per_atom": 69, "magnetic_order": "none"}, "notes_on_the_results": {"notes": ["By Löwdin's projections, Ru's d orbitals hold 7.41 electrons, and dxy + dx²−y² − (dxz + dyz)/2 − dz² is +0.06, with z along the axis of Vzz. These counts move charge from anions to cations, so they compare only between sites with like neighbours, and to about 0.03 electron. A positive imbalance makes Vzz more positive, but uneven p orbitals, which aren't counted, often outweigh it.", "At Si, a coarser mesh of k-points may change the gradient by up to a quarter, or by 0.04 × 10²¹ V/m² where it is small.", "The remaining notes are on the crystal's structure and ground state.", "Another structure of this formula, one from the Materials Project in space group Pnma, lies 29 meV per atom below the crystal."]}, "run_times": {"this_property": ["r²SCAN single point with electric field gradients (3 atoms, 25,600 k-points): 5 s on 16 vCPUs (AMD EPYC).", "r²SCAN single point with electric field gradients (3 atoms, 9,600 k-points): 18 s on 4 vCPUs (Intel Xeon).", "r²SCAN single point (3 atoms, 6,561 k-points): 19 s on 4 vCPUs (Intel Xeon).", "Together these used 3.8 vCPU-minutes."]}}